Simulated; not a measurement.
{"formula": "C12H14O4S", "space_group": "P2_1", "property": "orbital make-up of the electronic states", "method": {"name": "r²SCAN+rVV10, with Löwdin's projections of the states", "program": "our DFT code", "known_error": "In our tests on 61 crystals, our DFT code and VASP agreed within 0.05 eV on a centre and 1 point on a share nine times in ten, but another choice of orbitals often changes a share by 10 to 60% of itself, and typically moves a centre by 0.1 eV, or by 0.3 for an early metal's d and 0.7 for a metal's p."}, "notes": ["Our DFT code projects the states on free atoms' orbitals, made orthogonal by Löwdin's method, and our own script averages over energy, so counts and shares are approximate.", "A shell's centre is the mean energy of the middle 80% of its filled states, over all its element's atoms, and its marks are the means around their 10% and 90% points. Its count includes its share of the bonds, so a formally empty shell has one too.", "What a shell has below the lowest energy that is counted, as in the 2s bands of N, O and F, is left out, so its count can be short.", "Energies are from the valence-band top, and states are counted down to −12 eV. A shell may have gaps between its marks, so its centre is a mean and needn't be a level. Weight in a distant band can pull a mark far out, and the centre too.", "The shares of the highest filled and the lowest empty state are means over any states that are degenerate with them. Those within 0.3 eV can differ, since a flatter band nearby can outweigh that state.", "The rest of the states lies in shells that aren't named, such as most elements' outer s, or in no orbital, as between the atoms.", "The remaining notes are on the crystal's structure and ground state.", "In a crystal of molecules, the gap in r²SCAN+rVV10 was typically 35 to 45% narrower than by G₀W₀ in our tests."], "values": {"filled_shells": {"C 2p": {"electrons_per_atom": 2.8, "centre_eV": -4.59, "lower_mark_eV": -8.8, "upper_mark_eV": -1.1}, "H 1s": {"electrons_per_atom": 0.7, "centre_eV": -5.03, "lower_mark_eV": -9.2, "upper_mark_eV": -2.5}, "O 2p": {"electrons_per_atom": 4.6, "centre_eV": -3.53, "lower_mark_eV": -7.9, "upper_mark_eV": -0.7}, "S 3p": {"electrons_per_atom": 2.8, "centre_eV": -4.51, "lower_mark_eV": -8.0, "upper_mark_eV": -0.3}}, "shares_within_0.3_eV_of_the_valence_band_top_percent": {"O 2p": 38, "C 2p": 33, "S 3p": 19, "H 1s": 2, "the rest": 9}, "shares_within_0.3_eV_of_the_conduction_band_bottom_percent": {"C 2p": 76, "S 3p": 7, "O 2p": 4, "H 1s": 1, "the rest": 11}, "shares_of_the_highest_filled_state_percent": {"O 2p": 36, "C 2p": 36, "S 3p": 19, "H 1s": 2, "the rest": 8}, "shares_of_the_lowest_empty_state_percent": {"C 2p": 76, "S 3p": 7, "O 2p": 4, "H 1s": 1, "the rest": 12}}, "structure": {"cell": {"a": 9.568, "b": 5.462, "c": 10.995, "beta": 92.12}, "sites": [["C", "2a", 0.1184, 0, 0.3747], ["C", "2a", 0.1393, 0.2074, 0.9596], ["C", "2a", 0.1818, 0.0632, 0.5768], ["C", "2a", 0.192, 0.0896, 0.0634], ["C", "2a", 0.1915, 0.8966, 0.6853], ["C", "2a", 0.2021, 0.4205, 0.9187], ["C", "2a", 0.221, 0.4207, 0.3608], ["C", "2a", 0.2525, 0.1501, 0.3775], ["C", "2a", 0.3051, 0.1928, 0.128], ["C", "2a", 0.3153, 0.089, 0.5045], ["C", "2a", 0.3179, 0.5173, 0.982], ["C", "2a", 0.3696, 0.4047, 0.0879], ["H", "2a", 0.0499, 0.1308, 0.9095], ["H", "2a", 0.0907, 0.8872, 0.7281], ["H", "2a", 0.1446, 0.9226, 0.0948], ["H", "2a", 0.1417, 0.2429, 0.6017], ["H", "2a", 0.167, 0.4915, 0.4391], ["H", "2a", 0.155, 0.4531, 0.2795], ["H", "2a", 0.1604, 0.5085, 0.837], ["H", "2a", 0.2229, 0.7129, 0.6589], ["H", "2a", 0.2687, 0.9669, 0.752], ["H", "2a", 0.3184, 0.5226, 0.3539], ["H", "2a", 0.368, 0.6812, 0.9491], ["H", "2a", 0.3823, 0.236, 0.5414], ["H", "2a", 0.4263, 0.8131, 0.5748], ["H", "2a", 0.4588, 0.4786, 0.1393], ["O", "2a", 0.0503, 0.927, 0.2875], ["O", "2a", 0.0799, 0.958, 0.4886], ["O", "2a", 0.3872, 0.8656, 0.4951], ["O", "2a", 0.4905, 0.6795, 0.7073], ["S", "2a", 0.3771, 0.0417, 0.2611]], "relaxed_in": "r²SCAN+rVV10", "starting_structure": "a measured one from the Crystallography Open Database"}, "ground_state": {"method": "r²SCAN+rVV10", "program": "our DFT code", "energy_above_hull_meV_per_atom": 202, "magnetic_order": "none"}, "notes_on_the_results": {"notes": ["The remaining notes are on the crystal's structure and ground state.", "Its volume ends 6% smaller than in the measured structure from which it began. The calculation leaves out thermal and zero-point expansion."]}, "run_times": {"this_property": ["Our DFT code, r²SCAN+rVV10 single point with density of states (62 atoms, 45 k-points, 300-point k-mesh for the density of states): 2.5 min on 16 vCPUs (AMD EPYC)."]}}